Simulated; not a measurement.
{"formula": "Ba3ZrRu2O9", "space_group": "P6_3/mmc", "property": "lattice thermal conductivity", "of": {"temperature_K": 300}, "method": {"name": "harmonic phonons by finite displacements in r²SCAN", "program": "The DFT code for the forces and phonopy 4.13 for the interpolation, with our own scripts for the force constants and sums"}, "notes": ["The electrons are smeared by 0.15 eV, which weakens any anomaly that comes from the Fermi surface.", "The k-points can move a metal's low modes far: in our tests a denser mesh raised one by half in one metal, and made a large imaginary one real in another.", "The spectrum is that of this magnetic state, and weak moments that the real metal lacks could hide an instability.", "r²SCAN can invent an imaginary mode in a magnetic metal: in our test it gave a stable ferromagnet (hcp Co) a large one, in two programs.", "The remaining notes are on the crystal's structure and ground state.", "Without a U, r²SCAN can turn an insulating oxide or halide with moments into a metal.", "r²SCAN can give a metal moments that are too large, or that the real one lacks, and can choose the wrong order."], "caution": "Some of these results are doubtful; see the notes after them.", "values": {"conductivity_W_per_m_K": null}, "structure": {"cell": {"a": 5.804, "c": 14.29}, "sites": [["Ba", "2b", 0, 0, 0.25], ["Ba", "4f", "1/3", "2/3", 0.0922], ["Zr", "2a", 0, 0, 0], ["Ru", "4f", "1/3", "2/3", 0.6637], ["O", "6h", 0.5105, 0.021, 0.25], ["O", "12k", 0.1704, 0.3408, 0.5833]], "relaxed_in": "r²SCAN", "starting_structure": "a measured one from the Crystallography Open Database"}, "ground_state": {"method": "r²SCAN", "program": "dft", "energy_above_hull_meV_per_atom": 6, "magnetic_order": "ferromagnetic", "kind_of_order_is_decided_in_this_method": false}, "notes_on_the_results": {"notes": ["No conductivity was calculated, since the Boltzmann equation needs every phonon to be real.", "Harmonic force constants are symmetric, but those from this crystal's frozen waves depart from that by up to 0.35 eV/Å², where under 0.01 is usual. So the waves' forces are unsound, perhaps because the electrons didn't keep one state as the atoms moved, and they don't show whether the crystal would distort. None of the spectrum's numbers counts as a value.", "The imaginary modes weren't calculated again with more k-points, although too few can make one where the bands are steep.", "There are imaginary modes at 4 of the 4 wavevectors that were calculated. The lowest calculated mode is 795i cm⁻¹ at M. It has 94% of its kinetic energy on O. O moves furthest.", "The remaining notes are on the crystal's structure and ground state.", "The magnetic order is undecided, since the lowest states are too close to rank with confidence.", "The Ru ions lie on a symmetry axis and, by a rough count from the net moment, may have their d level partly filled. Uniform strains that split it led to no clearly lower state, but no run started from a Jahn–Teller distortion that alternates from ion to ion. So r²SCAN could have missed a gap that needs such a distortion, or an order of the orbitals or charges.", "The ground state leaves out spin–orbit coupling, which is strong on Ru, and can change or remove the moments, and with them the order and any gap."], "on_the_method": {"known_error": "This calculation's forces are unsound, so the errors that the method had in our tests don't apply to it."}}, "run_times": {"this_property": ["r²SCAN single point, 50 runs (spin-polarised): from 29 s (30 atoms, 192 k-points) to 23 min (60 atoms, 96 k-points) on 16 vCPUs, summing to 6.8 h.", "phonopy, phonon spectrum and thermal properties from given force constants (30 atoms): 2 s on 4 vCPUs (AMD EPYC).", "phonopy, phonon density of states from given force constants (30 atoms): 2 s on 4 vCPUs (AMD EPYC).", "Together these used 109 vCPU-hours."]}}